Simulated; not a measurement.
{"formula": "FeOCl", "space_group": "Pmmn", "property": "how the gap and the moments change with volume and pressure", "method": {"name": "a calculation under pressure, starting from the crystal as relaxed in r²SCAN+D3", "program": "our DFT code", "run_in": "r²SCAN+D3", "as_run": ["Our DFT code calculated the response to pressure, in r²SCAN+D3."], "in_general": "The crystal is held at 2% less and more volume, or 1% if its gap is narrow, with its shape and atoms relaxed, in the ground state's own method and magnetic order. The gap is that method's own, and not a hybrid's. No slope counts where the two sides differ widely, as when another band edge or spin state takes over. Our DFT code or VASP gives each cell's forces, stress, moments and levels. Our DFT code relaxes the atoms, and our own scripts do so for VASP, whose stress they correct for its cutoff. They also choose the cells and take differences."}, "notes": ["Our DFT code calculated the response to pressure, in r²SCAN+D3."], "values": {"gap's_slope_with_the_logarithm_of_the_volume_in_eV": 0.78, "gap's_slope_with_pressure_in_meV_per_GPa": -28.4, "least_direct_gap's_slope_with_the_logarithm_of_the_volume_in_eV": 0.73, "growth_of_the_moments_for_1%_more_volume_in_%": 0.06, "bulk_modulus_under_hydrostatic_pressure_in_GPa": 28}, "structure": {"origin_choice": 2, "cell": {"a": 3.318, "b": 3.726, "c": 7.916}, "sites": [["Fe", "2a", 0.25, 0.25, 0.1157], ["O", "2b", 0.25, 0.75, 0.0479], ["Cl", "2b", 0.25, 0.75, 0.6715]], "relaxed_in": "r²SCAN+D3", "starting_structure": "a measured one from the Crystallography Open Database"}, "notes_on_the_results": {"notes": ["Under pressure: with 2% less and more volume (steps of 0.02 in ln V), and the shape and atoms relaxed, in the same magnetic order, the pressure changes by +0.63 and −0.47 GPa, which is a bulk modulus of 27.5 GPa. Each 1% of volume changes a by 0.07%, b by 0.08% and c by 0.85%.", "The r²SCAN+D3 gap changes by −17 meV when squeezed and by +15 meV when stretched, so dE/d ln V is 0.78 eV and dE/dP is −28.4 meV per GPa.", "The least direct gap changes by −15 meV when squeezed and by +14 meV when stretched, so its dE/d ln V is 0.73 eV and its dE/dP is −26.7 meV per GPa.", "The integral of the spin density's size, which is 1.43 μB per atom, changes by −0.13% when squeezed and by +0.10% when stretched, so d ln m/d ln V is 0.06."]}, "run_times": {"this_calculation": ["Our DFT code, r²SCAN+D3 relaxation in a fixed cell, 7 runs (12 atoms, 224 k-points, spin-polarised): from 22 s (1 step) to 95 s (5 steps) on 16 vCPUs, summing to 5.4 min.", "Our DFT code, r²SCAN+D3 single point with band energies, 3 runs (12 atoms, 224 k-points, spin-polarised): from 15 s (bands at 60 k-points) to 23 s (bands at 63 k-points) on 16 vCPUs (AMD EPYC), summing to 54 s.", "Together these used 1.7 vCPU-hours."]}}